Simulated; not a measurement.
{"film": "amorphous In–Ga–Zn oxide (In:Ga:Zn = 4:2:3)", "defect": "one added F", "series": "Added F atoms in amorphous In–Ga–Zn oxide (In:Ga:Zn = 4:2:3), from site to site", "method": "Plane-wave PAW DFT in our DFT code, at the one k-point (¼, ¼, ¼) and at the film's own fixed lattice. r²SCAN found the structures, with the middle of a smooth cutoff at 330 eV in the searches and then at 540 eV. HSE06, DD-PBE0 and HISS are single points at those structures, at 510 eV. DD-PBE0 has 1/ε∞ = 0.267 of exact exchange, by the film's calculated ε∞, and HISS is a double range-separated hybrid. An even number of electrons was relaxed without spin, and then tested for a lower magnetic state in r²SCAN, but not in the hybrids. \"HSE06, relaxed\" is no single point, but has each structure converged again in HSE06. At each charge DFT relaxed starting structures about the site. Where a first round of those gave a form of the wanted sort, with an even number of electrons, a learned potential proposed more. The lowest form of that sort was taken, which needn't be the lowest in the cell. Where hops were searched, it then settled, step by step, into any lower minimum that it reaches with its charge kept, either over less than 0.2 eV or, if that minimum is no hop away, by a way no higher than its lowest hop. The film wasn't annealed about it. Only the ion F⁻ was searched, between the film's atoms or in the place of an O that it pushes out. The first starts lay within about 3.5 Å of the chosen O, and were followed wherever they relaxed to. A formation energy has the Fermi level at the same method's conduction edge, counts F from ½F₂ at rest, and has Kumagai and Oba's correction for a charge's images. The edges are from a 2×2×2 mesh through Γ. Electrons that spread over more than a quarter of the atoms are the band's, and give no value. Atoms' charges and spins, lengths and harmonic wavenumbers are r²SCAN's, the last with all but the defect's own atoms held. A free energy adds the ideal gases, those atoms' modes and an O₂'s spin states, less the chosen O's three modes for each O of the film that those atoms include or replace, and no other change in the film's vibrations or edges. To see whether the glass itself had relaxed, each of r²SCAN's forms was undone and relaxed, which can miss a gain. A form one hop away wasn't, and may include one. It's the end of a hop that was recorded, and others may end lower. In, Ga and Zn count as bonded to O, F or N within 2.65, 2.35 and 2.5 Å, and to Cl within 0.35 more. Two anions are bonded within 2.1 Å, or 2.3 with Cl. A metal's count of O leaves out an added O₂. Its bond to O is broken or made if it passes that length by 0.15 Å on both sides. Coordinates are in Å from the middle of the defect's anions, or from the O that has most of a lone hole, as are a form's distances to the chosen site and to other forms. The film's change leaves out any atom that is added or taken out, with its bonds.", "film's_making": "The film is modelled by 6 cubic, periodic and stoichiometric cells of 168 atoms, with no surface and no hydrogen of their own. A learned potential cooled each from a melt, at 10 K/ps from 1,900 to 700 K, at no pressure. 2 more of this film's cells were dropped for beginning to crystallise. r²SCAN relaxed the cells to zero pressure, though a cube keeps a shear stress of about 1 GPa, and aged them: it put a vacancy (neutral, and +2) or a proton at each O, or a hydride beside each metal atom, relaxed, undid that and relaxed again, and kept any form that was over 0.04 eV lower with no O–O or metal–metal bond. A wider search can still find lower ones. A sputtered or ALD film isn't made so, and its structure may differ.", "known_errors": "At 30 sites of ten such defects in three compositions, r²SCAN's search was repeated with up to twice the starts and other random shakes. Of their 55 forms, 51 kept their energy within 0.05 eV. The other four differed by 0.3 to 0.5 eV (20 to 35% of r²SCAN's mean gap), two each way, so a search can miss a lower form. In cells four times as large, relaxed again in r²SCAN at the lower cutoff and with no new search, 55 formation energies moved by 0.13 eV, and 39 levels by 0.12 (root mean squares; both about 9% of that gap). Those of charged added O, of two holes and of two trapped electrons moved by up to 0.5. At the same structures, 16 r²SCAN levels differed in VASP by 0.04 eV, and 47 formation energies by 0.08 (root mean squares; 3 and 6% of that gap).", "lab_check": "No energy or level of this defect in an amorphous film was compared with a measurement, so those and their trends with composition are unchecked. In crystals, the enthalpies of making ZnF₂ and GaF₃ from their metals' oxides and F₂, with O₂ given off, were compared with measured ones, at 298 K and with r²SCAN's harmonic modes. HSE06's were 2.5% off (0.05 eV for each F; a root mean square), within our bar of 0.2 eV, r²SCAN's and DD-PBE0's 3%, and HISS's 6%. HSE06's gap of amorphous InGaZnO₄ is 21% under measured ones, and DD-PBE0's and HISS's are 8 to 9% over.", "cell": {"atoms": "In32 Ga16 Zn24 O96", "side_Å": 12.96, "film's_density_g/cm³": 6.04}, "site": "cell 4, site 80, an O that was chosen at random, apart from its cell's others", "cell's_gap_eV": {"r²SCAN": 1.03, "HSE06": 2.09, "DD-PBE0": 2.94, "HISS": 3.02, "HSE06, relaxed": 2.14}, "calculated_static_permittivity_in_the_correction": 13.1, "charges": [{"charge": "−1", "starting_structures": "54", "it_is": "a fluoride ion", "its_anions": [{"atom": "F", "its_metals_(and_how_many_O_each_has)": "Ga at 2.14 Å (4 O), In at 2.16 Å (4 O)", "Bader_charge_e": -0.81}], "from_the_chosen_site_Å": 6.98, "film's_change": {"furthest_move": "O by 2.37 Å", "move_over_0.5_Å": "1 O", "bonds_broken": "1 In–O and 2 Zn–O", "bonds_made": "2 In–O and 1 Zn–O"}, "atoms_within_3.5_Å_xyz": "F 0.00 0.00 0.00; Ga -0.32 -1.74 1.21; In -0.76 1.97 0.44; Zn 0.99 -0.49 -2.34; Ga 2.50 -0.58 0.70; O -1.99 -0.99 1.46; O 2.35 1.25 0.69; O 0.06 -2.74 -0.27; O 1.36 -1.41 1.96; O 2.39 -1.05 -1.06; O 0.25 2.67 -1.26; O -0.75 0.22 -2.88; Zn 2.08 1.93 -1.11; O -0.92 1.59 2.44; O -2.66 1.66 -0.35", "its_own_atoms'_wavenumbers_cm⁻¹": [355, 250, 195], "formation_energy_eV": {"r²SCAN": -3.53, "HSE06": -3.48, "DD-PBE0": -3.88, "HISS": -4.13, "HSE06, relaxed": -3.5}, "of_which_the_images'_correction_in_r²SCAN_eV": 0.09, "to_add_for_a_free_energy_eV": {"against": "1 bar of F₂", "100 °C": 0.32, "250 °C": 0.44}}], "note_on_the_runs": "A run of rough relaxations has up to four, with the time of all and the steps of the longest.", "run_times": ["rough r²SCAN relaxations of a search, in our DFT code, 16 runs (168 to 169 atoms): 72 to 1,112 s each on 4 vCPUs (AMD EPYC, Intel Xeon).", "relaxations with a learned potential, and not DFT (169 atoms): 8 s on one shared H100.", "r²SCAN relaxation and single point, in our DFT code (169 atoms): 246 s on 8 vCPUs (Intel Xeon).", "single points in HSE06, DD-PBE0, HISS, with the search for lower states, in our DFT code (169 atoms): 51 s on one H100.", "HSE06 relaxation and single point, in our DFT code (169 atoms): 30 s on one H100.", "r²SCAN force constants by finite differences, in our DFT code, 2 runs (168 to 169 atoms): 254 to 321 s each on 8 vCPUs (AMD EPYC, Intel Xeon).", "the molecule F₂ in each method, with its modes, in our DFT code (2 atoms): 270 s on 8 vCPUs (AMD EPYC).", "rough r²SCAN relaxations of a search, in our DFT code (168 atoms): 78 s on 8 vCPUs (AMD EPYC).", "r²SCAN relaxation and single point, in our DFT code (168 atoms): 13 s on one H200.", "single points in HSE06, DD-PBE0, HISS, with the search for lower states, in our DFT code (168 atoms): 37 s on one H200.", "HSE06 relaxation and single point, in our DFT code (168 atoms): 28 s on one H200.", "single points in r²SCAN, HSE06, DD-PBE0, HISS, with the search for lower states, in our DFT code (168 atoms): 120 s on one H200.", "single points in HSE06, with the search for lower states, in our DFT code (168 atoms): 39 s on one H200."]}